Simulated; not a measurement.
{"formula": "Rh4Zn2SnGe", "space_group": "P4/mmm", "property": "electric field gradients and quadrupole couplings", "method": {"name": "r²SCAN", "program": "dft", "known_error": "In our tests on 74 crystals, 83 quadrupole couplings of various elements lay typically 10% from the measured ones, and within 25% four times in five, though small ones can be far off."}, "notes": ["The gradients are for atoms at rest. Vzz is the tensor's principal value of largest size. A coupling is the size of eQVzz/h, for the isotope's tabulated quadrupole moment Q (Stone, IAEA, INDC(NDS)-0833, 2021). A site's number counts its element's sites in the structure's order.", "Spin–orbit coupling is left out, which can move the gradients at and beside Sn. In our tests it moved some heavy elements' by next to nothing, and Bi's in Bi₂Se₃ by over half."], "caution": "Some of these results are doubtful; see the notes after them.", "structure": {"cell": {"a": 4.189, "c": 6.471}, "sites": [["Rh", "4i", 0, 0.5, 0.2343], ["Zn", "1a", 0, 0, 0], ["Zn", "1d", 0.5, 0.5, 0.5], ["Sn", "1b", 0, 0, 0.5], ["Ge", "1c", 0.5, 0.5, 0]], "relaxed_in": "r²SCAN", "starting_structure": "a calculated one from the Open Quantum Materials Database"}, "values": {"sites": {"Rh": {"Vzz_1e21_V_per_m2": 2.33, "asymmetry": 0.51}, "Zn1": {"Vzz_1e21_V_per_m2": -1.42, "asymmetry": 0.0, "Vzz_axis": "along c", "isotope": "67Zn", "quadrupole_coupling_size_MHz": 4.2, "highest_NQR_line_MHz": 1.26}, "Zn2": {"Vzz_1e21_V_per_m2": -1.17, "asymmetry": 0.0, "Vzz_axis": "along c", "isotope": "67Zn", "quadrupole_coupling_size_MHz": 3.44, "highest_NQR_line_MHz": 1.03}, "Sn": {"Vzz_1e21_V_per_m2": -5.14, "asymmetry": 0.0}, "Ge": {"Vzz_1e21_V_per_m2": -1.64, "asymmetry": 0.0, "isotope": "73Ge", "quadrupole_coupling_size_MHz": 7.77, "highest_NQR_line_MHz": 1.29}}}, "ground_state": {"method": "r²SCAN", "program": "dft", "energy_above_hull_meV_per_atom": 37, "magnetic_order": "none"}, "notes_on_the_results": {"notes": ["At Rh, Sn and Ge, a coarser mesh of k-points may change the gradient by up to a quarter, or by 0.04 × 10²¹ V/m² where it is small."]}, "run_times": {"this_property": ["r²SCAN single point with electric field gradients (8 atoms, 3,528 k-points): 15 s on 16 vCPUs (AMD EPYC).", "r²SCAN single point with electric field gradients (8 atoms, 1,620 k-points): 31 s on 4 vCPUs (AMD EPYC).", "Together these used 6.1 vCPU-minutes."]}}